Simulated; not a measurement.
{"fragment": "MoCl2", "formula": "MoCl2", "face": "hexagonal MoSi₂(10-11)", "about": "Part of a network of reactions for the thermal atomic layer deposition of MoSi2 on itself. The slab was cut from the crystal at rev-vdW-DF2's lattice (a = 4.612, c = 6.600 Å), and is 6.8 Å thick, with its lowest 45% of atoms held and Si outermost. In rev-vdW-DF2 it had the lowest surface energy, by only 0.7%, of 24 endings of 6 low-index faces that aren't polar, each in its smallest cell, at chemical potentials midway between those of the film's equilibria with its two neighbouring solids. In rev-vdW-DF2's tests of this slab with Cl, CO and an adatom, a finer k-mesh than the energies' moved an energy of adsorption by up to 0.02 eV (1.5%), a wider cell (where the site was the same) by 0.02 eV (1.3%), and more held layers by 0.03 eV (2.0%), where the percentages are of those energies' mean size. The solid MoSi2 of a cycle's reactions is the usual form, against which this one's static energy is +0.028 eV an atom in rev-vdW-DF2. The film is taken to be this form of the crystal, though it may grow in another, or be amorphous.", "method": "Plane-wave PAW DFT. rev-vdW-DF2 made the structures and vibrations, from starts that learned potentials proposed, and r²SCAN+rVV10, optB88-vdW and RPBE are single points on those structures. optB88-vdW is close kin to rev-vdW-DF2, so their agreement shows little, and RPBE has no dispersion, so it binds large fragments too weakly. A star marks what is adsorbed. Each fragment is alone in its cell on a clean face, where a film that grows is crowded and rough. Energies are electronic, with no zero-point energy unless they say so. The slab is Mo18Si42, with its lowest 27 atoms held, in a cell of 1.07 nm² by 22.5 Å, with a dipole correction. Its k-mesh is 2×2 shifted for structures and 3×3 for energies, which are extrapolated from a Gaussian smearing of 0.2 eV. Each energy had a search for lower electronic states. rev-vdW-DF2's also tested for a magnet, and the other methods have spin only where it found one. Free molecules and solids were relaxed in rev-vdW-DF2 too, in cells and meshes of their own, and each method has one cutoff for them and the slab. Atoms count as bonded within 1.22 times the sum of their covalent radii plus 0.1 Å, and hollows of different stacking aren't told apart. Wavenumbers are with the slab held still, so by the reduced mass the stretch of a bond to one of its atoms is too low, by up to about half where that atom is much the lighter.", "search": "The learned potential PET-MAD relaxed 112 starts, which were made by docking it at random sites. It then tried 64 changes to the lowest. Another learned potential relaxed 144 more starts. DFT relaxed 6 of the proposed structures.", "known_errors": ["Against 9 binding energies of H, O and small molecules on Ru, Rh and Ir, derived from measurements, the mean absolute error was 0.33 eV (29% of the mean size) in rev-vdW-DF2, 0.49 (43%) in r²SCAN+rVV10, 0.33 (29%) in optB88-vdW and 0.29 (25%) in RPBE. In rev-vdW-DF2, all of them were too strong. RPBE's error is mostly that of NH₃ and two alkanes, which it binds too weakly or not at all. In rev-vdW-DF2, 7 differences between them of over 0.2 eV (0.61 on average) were 25% off, and 100% had the right sign. So rev-vdW-DF2 missed our pass mark (0.2 eV and 25%, with differences under 50% off and 85% right in sign). Trends between faces are barely tested. No measured case had a halogen, a precursor or a large ligand, or was on Mo or a compound.", "In all 26 whole reactions that were checked against tabulated enthalpies (of metal halides, carbonyls and RuO₄), all four methods put the way from the gaseous precursor to the film too far uphill, by a mean 1.6 to 1.9 eV a molecule (47% to 57% of the mean size). Their spread doesn't show this error, and how it's shared among the steps is unknown.", "A random 75 early fragments were searched again, about three times as hard and from another seed. In rev-vdW-DF2 that found a state over 0.1 eV lower (3% of a mean formation energy) in 6 of them, by at most 0.8 eV. The larger ones among them had had about 50 to 65 starts on PET-MAD, where later ones have 112."], "first_starts_that_became_something_else_on_PET-MAD": {"MoCl* + Cl*": 19}, "formation_energy_eV": {"reaction": "Mo(solid) + 2 HCl(g) → MoCl2* + H2(g)", "rev-vdW-DF2": -1.98, "r²SCAN+rVV10": -2.32, "optB88-vdW": -2.12, "RPBE": -1.45, "range": "0.87 eV, 44% of their mean size (0.34 eV without RPBE)", "signs": "agree"}, "in_rev-vdW-DF2": {"bonded": "Mo to 2 Mo and 3 Si; Cl to 1 Si", "bonds_to_the_slab_Å": {"Mo1–Si(s)": [2.3, 2.41, 2.46], "Mo1–Mo(s)": [2.64, 3.43], "Cl2–Si(s)": [2.13]}, "own_bonds_Å": {"Mo1–Cl3": 2.29}, "bader_charge_e": -0.76, "bader_charges_e": {"Mo1": 0.47, "Cl2": -0.71, "Cl3": -0.53}, "work_function_eV": {"clean": 5.07, "with_it": 5.28}, "d_band_centre_of_the_bonded_atoms_when_clean_eV": -0.2, "largest_move_of_a_slab_atom_Å": 0.5, "poses_and_their_eV_above_it_on_the_structures_mesh": [["Mo to 2 Mo and 3 Si; Cl to 1 Si", 0.0], ["Mo to 1 Mo and 4 Si", 0.1], ["Mo to 2 Mo and 3 Si; Cl to 1 Mo and 1 Si", 0.21], ["Mo to 2 Mo and 3 Si; Cl to 1 Mo", 0.28]], "structure_Å": "Mo1 0.00 0.00 0.84; Cl2 0.77 2.77 1.80; Cl3 0.76 -0.34 2.97; Mo(s) -1.18 -0.83 -2.28; Mo(s) 1.72 -0.38 -1.14; Si(s) -0.22 1.41 -1.16; Si(s) -2.27 0.14 0.07; Si(s) -0.56 -2.10 0.09; Si(s) 0.86 3.66 -0.14"}, "doubts": ["Some of these results are doubtful; see the notes after them."], "notes_on_the_results": {"doubts": ["In DFT 2 of its 6 starts didn't stay whole, and the lowest of those became MoCl* + Cl*, so this minimum may be a high and short-lived one, whose energy is no guide to how strongly the face binds it."]}, "run_times": ["a search for a fragment's poses with the learned potential PET-MAD (63 atoms): 396 s on 16 vCPUs (Intel Xeon).", "relaxations with a learned potential, and not DFT (63 atoms): 9 s on one shared H100.", "rev-vdW-DF2 relaxation of a slab, 7 runs (60 to 63 atoms): 35 to 290 s each on 16 vCPUs (AMD EPYC, Intel Xeon).", "rev-vdW-DF2 single point on a slab, with a search for lower electronic states, 4 runs (60 to 63 atoms): 17 to 202 s each on 16 vCPUs (AMD EPYC).", "r²SCAN+rVV10 single point on a slab, with a search for lower electronic states, 2 runs (60 to 63 atoms): 58 to 61 s each on 16 vCPUs (AMD EPYC).", "optB88-vdW single point on a slab, with a search for lower electronic states, 2 runs (60 to 63 atoms): 41 to 101 s each on 16 vCPUs (Intel Xeon).", "RPBE single point on a slab, with a search for lower electronic states, 2 runs (60 to 63 atoms): 28 to 34 s each on 16 vCPUs (Intel Xeon).", "rev-vdW-DF2 force constants of an adsorbate by finite differences in the DFT code (63 atoms): 234 s on 16 vCPUs (AMD EPYC)."]}